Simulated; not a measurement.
{"property": "XPS core-level shifts at a defect", "host": "wurtzite AlN", "formula": "AlN", "space_group": "P6_3mc", "defect": "Ge on a site of Al next to Sc on a site of Al", "symbol": "Ge_Al–Sc_Al(+1)", "charge": 1, "series": ["Core-level shifts of Sc in wurtzite AlN", "Core-level shifts of Ge in wurtzite AlN", "Core-level shifts of the host's atoms around a guest on a site of Al next to Sc on a site of Al in wurtzite AlN"], "method": "Every value is calculated by DFT, and not measured, in the plane-wave PAW program VASP 6.6.1. The cell has 160 sites, on a lattice from r²SCAN in our DFT code, with one mean-value k-point, a cutoff of 410 eV, a finer grid for the density than usual and the PAW files Al_GW, Ge_d_GW, N and Sc_sv. The start is the lowest state of this charge in an earlier search of many sites, shapes and spins, in r²SCAN and HSE06. Its relaxation is in the meta-GGA r²SCAN, as a closed shell. That state's bonds, charges and core levels are used to choose at most three atoms, within 5.5 Å of the defect. On that structure, r²SCAN, the screened hybrid HSE06 and the GGA PBEsol give each one's binding energy as the difference of two total energies (ΔSCF), without and with a whole core hole. Its electron leaves the cell, the valence electrons relax, and the atoms and the other core electrons are held. The hole has no spin, and there is no spin–orbit coupling. Such an energy holds a constant of the PAW file, so only its shift is given, from a reference in the same supercell. Our own code aligns each cell with the perfect one by its far atoms' core levels, and takes out the potential of a charged defect's images, as Kumagai and Oba's point charges (Phys. Rev. B 89, 195205) in the crystal's calculated static permittivity. Bader charges are from critic2, with the smooth valence density summed in the whole density's basins, so they can differ from all-electron ones. The warm-ups start from neutral atoms' density, which in a charged cell draws a harmless warning from VASP's mixer (BRMIX).", "definitions": "A positive shift is to a higher binding energy. It's that between two peaks of one sample, with one Fermi level, in the limit of few defects. A defect that moves the Fermi level also moves all the peaks together, which isn't counted. A charged defect's own potential is counted, with no screening by free carriers or by a nearby defect of the other sign. The initial-state part is from the Kohn–Sham core level in the ground state, and the screening part is the rest, which is negative where the electrons screen the hole better than at the reference. The final state is the one that an SCF with a closed shell reached, and there are no satellites, widths or intensities. Few atoms lie beside a dilute defect, so a shift doesn't show that its peak could be seen. A small v is a vacancy.", "lab_check": "This method missed its lab check, whose mark was a mean miss of 25%. On 36 shifts of a host's atom with one or two known bonds changed, r²SCAN's mean miss was 0.63 eV, or 56% of the measured shifts' mean size (59% in HSE06 and 52% in PBEsol). Of the 34 that were measured at 0.3 eV or more, it gave 33 the right sign and 1 almost no shift, but it gave the smaller shift of Si–H in silicon the wrong sign. All are lines of O, C, Si, Ge or As, so no metal's line was checked, and none was measured at a lone defect in a bulk crystal. They are of the same bond at a surface, at an interface or in a film, where its strain, screening and charge differ. Our shift was too large in 13 of the 14 where our defect was charged (mostly O–H), and too small in 15 of the 22 where it was neutral. On 6 shifts between two forms of a guest, mostly in heavily doped or implanted samples, r²SCAN's mean miss was 2.55 eV (89%), with every sign right. Most of that miss is from two shifts in SiO₂ between forms of opposite charge, which it made about 2.5 times too large.", "known_error": "In our tests in r²SCAN, a cell about twice as large moved 35 shifts at 16 charged defects by a mean 0.02 eV (1.5% of their mean size) and at most 0.08, and 12 shifts at 6 neutral ones by a mean 0.04 eV (6%) and at most 0.15, at a deep defect in silicon. A cutoff of 600 eV with harder PAW files for the light elements moved 20 shifts by a mean 0.01 eV (0.7%). Like atoms' core levels in the perfect cells differ by up to 0.04 eV, and mostly by under 0.01, so a shift of under 0.1 eV means little. Searching 61 defects again, with three times the random moves, found a lower state at 7 of their 183 stable charges (4%).", "lines": [{"line": "Sc 2p", "atom": "Sc1", "which": "the defect's own Sc", "neighbours_in_r²SCAN": "4 N at 2.03 to 2.08 Å", "Bader_charge_in_r²SCAN_e": 1.86, "against": "the line of Sc_Al(0) in the same crystal", "shift_eV": {"r²SCAN": 0.58, "HSE06": 0.59, "PBEsol": 0.56}, "agreement_between_methods": "The three methods agree on the sign. They span 0.03 eV, or 5% of their mean size.", "parts_in_r²SCAN_eV": {"initial_state": 0.6, "screening": -0.02}, "alignment_and_images_included_in_r²SCAN_eV": 0.4, "reference_sites_in_r²SCAN": [{"neighbours": "4 N at 2.04 to 2.08 Å", "Bader_charge_e": 1.86}]}, {"line": "Ge 2p", "atom": "Ge2", "which": "the defect's own Ge", "neighbours_in_r²SCAN": "4 N at 1.85 to 1.89 Å", "Bader_charge_in_r²SCAN_e": 2.03, "against": "the line of Ge_Al(+1) in the same crystal", "shift_eV": {"r²SCAN": -0.07, "HSE06": -0.06, "PBEsol": -0.06}, "agreement_between_methods": "The three methods agree that it's within 0.1 eV of zero. They span 0.01 eV.", "parts_in_r²SCAN_eV": {"initial_state": -0.05, "screening": -0.02}, "alignment_and_images_included_in_r²SCAN_eV": 0.0, "reference_sites_in_r²SCAN": [{"neighbours": "4 N at 1.87 to 1.88 Å", "Bader_charge_e": 2.03}]}, {"line": "N 1s", "atom": "N3", "which": "the N whose bonds the defect changes most, or one of several such, which is on or near a site of its own, 1.8 Å from the nearest part of the defect", "neighbours_in_r²SCAN": "1 Ge at 1.85 Å, 2 Al at 1.89 to 1.91 Å and 1 Sc at 2.08 Å", "Bader_charge_in_r²SCAN_e": -2.02, "against": "the line of N in the perfect crystal", "shift_eV": {"r²SCAN": 0.85, "HSE06": 0.88, "PBEsol": 0.84}, "agreement_between_methods": "The three methods agree on the sign. They span 0.04 eV, or 5% of their mean size.", "parts_in_r²SCAN_eV": {"initial_state": 1.09, "screening": -0.24}, "alignment_and_images_included_in_r²SCAN_eV": 0.41, "reference_sites_in_r²SCAN": [{"neighbours": "4 Al at 1.89 to 1.90 Å", "Bader_charge_e": -2.41}]}], "structure_in_r²SCAN": {"shape": "One Sc lies on a 4-fold site of Al, with 4 N at 2.03 to 2.08 Å. One Ge lies on a 4-fold site of Al, with 4 N at 1.85 to 1.89 Å. Those two atoms are 3.18 Å apart.", "largest_force_eV_per_Å": 0.01, "triplet_above_the_closed_shell_at_this_structure_and_k_point_eV": 5.29, "nearest_and_most_shifted_atoms": {"columns": "atom, x, y and z (Å from the defect's middle), Bader charge (e), and initial-state shift (eV; Al 2p, Ge 2p, N 1s and Sc 2p) from its own site in the perfect crystal, or for one of the defect's own atoms from its reference", "rows": ["Sc1 -0.800 1.376 -0.035 +1.86 +0.60", "Ge2 0.800 -1.376 0.035 +2.03 -0.05", "N3 0.916 0.351 -0.612 -2.02 +1.09", "N4 2.332 -2.262 -0.558 -2.14 +1.32", "N5 -0.770 -2.225 -0.560 -2.14 +1.44", "N6 0.772 -1.343 1.921 -2.15 +1.40", "N7 -0.790 3.323 -0.608 -2.26 +0.13", "N8 -2.477 0.379 -0.605 -2.26 +0.21", "N9 -0.786 1.353 2.035 -2.27 +0.35", "N10 -0.784 1.356 -2.981 -2.41 +0.72", "Al11 -0.788 3.201 -2.482 +2.41 +0.32", "Al12 -2.380 0.438 -2.482 +2.41 +0.37", "Al13 2.347 -2.251 2.541 +2.41 +0.54", "Al14 2.329 -2.247 -2.495 +2.41 +0.54", "N15 0.771 -1.357 -3.061 -2.41 +0.48", "Al16 0.804 0.434 -2.515 +2.41 +0.55", "Al17 -0.809 -2.247 2.540 +2.41 +0.57", "Al18 -0.788 -2.240 -2.498 +2.41 +0.56", "Al19 -0.787 -4.055 0.041 +2.41 +0.56"]}, "references": {"Ge_Al(+1)": "One Ge lies on a 4-fold site of Al, with 4 N at 1.87 to 1.88 Å.", "Sc_Al(0)": "One Sc lies on a 4-fold site of Al, with 4 N at 2.04 to 2.08 Å."}, "primitive_cell_Å": ["3.1071 0.0000 0.0000", "-1.5536 2.6908 0.0000", "0.0000 0.0000 4.9789"], "supercell_matrix": [[-4, 0, 0], [1, -2, 2], [2, 5, 0]], "nearest_image_Å": 12.4}, "run_times": ["r²SCAN relaxation in VASP, with core levels and a triplet's single point, 3 runs (160 atoms): 377 to 548 s each on 16 vCPUs (AMD EPYC).", "r²SCAN relaxation of the perfect cell in VASP, with core levels (160 atoms): 212 s on 16 vCPUs (AMD EPYC).", "r²SCAN single point in VASP, and its Bader charges in critic2, 4 runs (160 atoms): 366 to 461 s each on 16 vCPUs (AMD EPYC, Intel Xeon).", "r²SCAN single points without a core hole and with each, in VASP, from a semilocal warm-up, 4 runs (160 atoms): 349 to 989 s each on 16 vCPUs (AMD EPYC, Intel Xeon).", "HSE06 single point without a core hole, in VASP, from a semilocal warm-up, 4 runs (160 atoms): 470 to 840 s each on 16 vCPUs (AMD EPYC).", "HSE06 single point with a core hole, in VASP, from a semilocal warm-up, 6 runs (160 atoms): 332 to 1,323 s each on 16 vCPUs (AMD EPYC, Intel Xeon).", "PBEsol single points without a core hole and with each, in VASP, from a semilocal warm-up, 4 runs (160 atoms): 110 to 663 s each on 16 vCPUs (AMD EPYC, Intel Xeon).", "PBEsol single point without a core hole, in VASP, from a semilocal warm-up (160 atoms): 184 s on 16 vCPUs (AMD EPYC)."]}